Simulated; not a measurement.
{"formula": "Cr2S3", "space_group": "P-31c", "property": "surface energy and band edges", "of": {"face": "(0 0 0 1)", "terminations": ["3 S, with Cr at 1.24 Å beneath it as cut", "Cr, with 3 S at 1.51 Å beneath it as cut"]}, "method": {"name": "r²SCAN on a slab", "program": "dft"}, "notes": ["The cut breaks 9.8 Cr–S (2.40 Å) and 3.3 Cr–Cr (2.89 Å) bonds per nm², for the two new faces together.", "The slab's two sides differ, so its energy and stress are their means, and any pair of numbers is in the order of the terminations.", "The slab is bare and stoichiometric. A learned potential (PET-OMat) chose its cut.", "The remaining notes are on the crystal's structure and ground state.", "r²SCAN can choose the wrong magnetic order, or give one to a crystal that really has none."], "caution": "Some of these results are doubtful; see the notes after them.", "structure": {"cell": {"a": 5.953, "c": 11.265}, "sites": [["Cr", "2b", 0, 0, 0], ["Cr", "2c", "1/3", "2/3", 0.25], ["Cr", "4f", "1/3", "2/3", 0.5127], ["S", "12i", 0.0158, 0.343, 0.1193]], "relaxed_in": "r²SCAN", "starting_structure": "a calculated one from the Materials Project", "slab": {"atoms": 40, "thickness_A": 22.5, "surface_cell": {"a": 5.95, "b": 5.95, "gamma": 120.0}}}, "values": {"mean_surface_energy_J_per_m2": null, "ionisation_energy_eV": null, "electron_affinity_eV": null}, "ground_state": {"method": "r²SCAN", "program": "dft", "energy_above_hull_meV_per_atom": 0, "magnetic_order": "ferrimagnetic", "kind_of_order_is_decided_in_this_method": false}, "notes_on_the_results": {"notes": ["As cut, the slab has an electric field inside, from a polar cut or from charge that passes between its sides, and it wasn't relaxed. Another termination of this face needn't have one. Such a field tilts a slab's levels, and makes its energy depend on its thickness. So its figures are unreliable, and none is given as a value.", "The remaining notes are on the crystal's structure and ground state.", "The magnetic order is undecided, since the lowest states are too close to rank with confidence.", "In its magnetic order, a distortion shifts atoms by up to 0.04 Å, which is averaged out in the structure that is given.", "Without a U, the gap in r²SCAN of a compound with moments on an open d shell can be several times too narrow."], "on_the_method": {"known_error": "None applies, since it gives no value."}}, "run_times": {"this_property": ["The learned potential PET-OMat, first guess at the structure, which DFT may not use (20 atoms): 9 s on 4 vCPUs (AMD EPYC).", "The learned potential PET-OMat, screening and relaxations of candidate slabs, 4 runs: from 73 s (at most 96 atoms, 1 face) to 12 min (at most 200 atoms, 4 faces) on 16 vCPUs (AMD EPYC), summing to 18 min.", "r²SCAN relaxation in a fixed cell, 9 runs (spin-polarised, cell with vacuum): from 83 s (60 atoms, 8 k-points, 6 steps) to 12 min (180 atoms, 6 k-points, 5 steps) on 16 vCPUs, summing to 39 min.", "r²SCAN single point, 22 runs (spin-polarised): from 8 s (20 atoms, 75 k-points) to 20 min (80 atoms, 60 k-points, cell with vacuum) on 16 vCPUs (Intel Xeon), summing to 73 min.", "r²SCAN single point with band energies, 5 runs (spin-polarised): from 9 s (20 atoms, 75 k-points, bands at 1 k-point) to 23 min (180 atoms, 6 k-points, bands at 14 k-points, cell with vacuum) on 16 vCPUs, summing to 40 min.", "r²SCAN single point with band energies (20 atoms, 32 k-points, bands at 1 k-point, spin-polarised): 28 s on 4 vCPUs (Intel Xeon).", "HSE06 single point with band energies (20 atoms, 32 k-points, bands at 2 k-points, spin-polarised): 66 s on 16 vCPUs (AMD EPYC).", "HSE06 single point, 4 runs (spin-polarised, cell with vacuum): from 4.5 min (40 atoms, 6 k-points) to 18 min (120 atoms, 2 k-points) on 16 vCPUs (Intel Xeon), summing to 40 min.", "Together these used 57 vCPU-hours.", "These runs were for 5 cuts of its faces together."]}}